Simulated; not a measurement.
{"formula": "PuSi2", "space_group": "P6/mmm", "property": "plasma frequency and Fermi velocity", "method": {"name": "r²SCAN", "program": "The DFT code and BoltzTraP2 26.3.1", "known_error": "In our tests on 28 metals, its plasma frequencies missed the measured ones by 13% in the median and were mostly too high, most of all in the magnets Fe and FeSn, at 1.7 and 2.6 times the measured."}, "notes": ["BoltzTraP2 interpolated the bands from 2016 irreducible k-points. The sums over the Fermi surface are at 300 K, without spin–orbit coupling, averaged over magnetic domains. The plasma frequency is Drude's, unscreened. All electrons are taken to have one mean free path λ, which isn't calculated. Correlations that make electrons heavier are left out.", "In reality an actinide's 5f bands are much changed by spin–orbit coupling and by correlation, which are left out, so these figures are only a rough guide wherever those bands reach the Fermi level.", "These are the figures of the magnetic order that is given, and can change much with that order.", "The remaining notes are on the crystal's structure and ground state.", "A partly filled 5f shell has several states in r²SCAN, and a calculation can end in one that is up to 0.1 eV per atom above the lowest, with another gap and another ranking of the magnetic orders. In our tests, r²SCAN's volumes for metals with moments on plutonium ran from 6% too small to 10% too large.", "The ground state's moments on plutonium are the spins alone, without the orbital moments that spin–orbit coupling brings. The real moments on plutonium, and their order, may be quite different, and in many such metals they vanish.", "DFT can miss strong correlation in the 5f bands of plutonium, so the real states at the Fermi level may be quite different.", "r²SCAN can give a metal moments that are too large, or that the real one lacks, and can choose the wrong order."], "caution": "The crystal's structure or ground state is in some doubt; see the notes after the results.", "values": {"plasma_frequency_eV": 1.95, "rms_fermi_velocity_1e5_m_per_s": 2.58, "resistivity_times_mean_free_path_1e-16_ohm_m2": 38.8, "lowest_plasma_frequency_eV": 1.67, "highest_plasma_frequency_eV": 2.07, "resistivity_times_mean_free_path_along_best_axis_1e-16_ohm_m2": 35.4, "resistivity_times_mean_free_path_along_worst_axis_1e-16_ohm_m2": 48.1}, "structure": {"cell": {"a": 4.022, "c": 4.021}, "sites": [["Pu", "1a", 0, 0, 0], ["Si", "2d", "1/3", "2/3", 0.5]], "relaxed_in": "r²SCAN", "starting_structure": "a calculated one from the Materials Project"}, "ground_state": {"method": "r²SCAN", "program": "dft", "energy_above_hull_meV_per_atom": 0, "magnetic_order": "antiferromagnetic", "kind_of_order_is_decided_in_this_method": false}, "notes_on_the_results": {"notes": ["The plasma frequency is 2.07 eV in the ab plane and 1.67 along c, with a root mean square of 1.95. On their own k-mesh, these sums have 0.41 states per eV and atom at the Fermi level.", "The resistivity times λ is 35.4 × 10⁻¹⁶ Ω m² in the ab plane and 48.1 along c, with a harmonic mean of 38.8.", "The remaining notes are on the crystal's structure and ground state.", "In its magnetic order, a distortion strains the crystal by up to 0.3%, which is averaged out in the structure that is given.", "Spin–orbit coupling takes the ground state's density of states at the Fermi level from 0.42 to 0.52 per eV per atom.", "Its orders lie further apart than couplings of spins could put them, mostly by their fillings of the 5f orbitals, so the order is in doubt."]}, "run_times": {"this_property": ["r²SCAN single point with band energies, 8 runs (6 atoms, 720 k-points, spin-polarised): from 17 s (bands at 320 k-points) to 38 s (bands at 1,008 k-points) on 16 vCPUs (AMD EPYC), summing to 3.5 min.", "BoltzTraP2, band interpolation and Boltzmann transport, 4 runs (6 atoms, 12 bands): from 6 s (123 irreducible k-points) to 31 s (2,016 irreducible k-points) on 4 vCPUs (AMD EPYC), summing to 54 s.", "Together these used 59 vCPU-minutes."]}}